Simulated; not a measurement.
{"property": "binding of a point defect to a dislocation", "host": "GaAs", "host_structure": "zinc-blende", "dislocation": "perfect screw dislocation", "burgers_vector": "1/2⟨110⟩, 4.01 Å long", "line": "⟨110⟩", "form": "glide set, reconstructed with a double period, which in r²SCAN lies 0.04 eV/Å above the lowest form found", "defect": "Si in place of As", "series": ["Substitutes for As, and its vacancy, at the perfect screw dislocation (glide set) in GaAs, by defect", "Si in place of As at the dislocations of GaAs, by dislocation"], "definition": "The defect's energy in the perfect crystal less that at its best place found at the core, each over the same cell without it, so that a positive value means attraction. The defect is defined by the atoms added and removed, and may take any shape. The main value has the Fermi level at the middle of each method's own gap, and on each side the charge that HSE06 makes stable there, among those found. The cores' own bands keep their filling.", "cell": "A periodic cell of 576 atoms, 16.0 Å long along the line, has two straight dislocations of opposite sign. Each lies 20 Å from the nearest other, and the cell was strained to cancel its mean stress, except along the line. They were begun undissociated, and the cell is too small for widely split partials. One dislocation takes the defect.", "method": "Plane-wave PAW DFT in our DFT code, at 0 K, with no vibrations or spin–orbit coupling. Every run has a cutoff of 330 eV (the middle of its fade, and below the program's default for many elements), with our DFT code's larger frozen core for As, and Gaussian smearing of 0.01 eV. r²SCAN relaxed the structures, at its own lattice. The values in HSE06 and a dielectric-dependent r²SCAN hybrid (8.6% exact exchange, which is 1/ε∞ in r²SCAN) are single points on those. Each supercell's energy follows our DFT code's search for lower electronic states, magnetic ones included. The reference is a perfect supercell of 576 atoms with the same length along the line. Forces are under 0.02 eV/Å, at the k-point (¼, ¼, ¼). Charged cells have Kumagai and Oba's correction, with r²SCAN's static permittivity (a mean of 13.7), and the two cells are aligned by the potential at the atoms farthest from the cores. A charge counts only where our own test finds its carriers bound to the defect, and not spread through the cell or along a core. A carrier that only a hybrid's own relaxation would trap is missed.", "search": "At the core the learned potential PET-MAD made 63 relaxations, from unlike sites and from random leaps. At each charge of the main search another learned potential relaxed 43 starts. DFT relaxed 21 structures: the lowest of those and some sites picked for their strain or bonding, and at other charges its own lowest and some with a bond opened. The perfect crystal was searched likewise, with 3 in DFT.", "known_errors": "This kind of calculation missed its small check against measurements. In Si, r²SCAN binds neutral O 44% and neutral B 90% more strongly than measured, and neutral Au 53% more weakly, though measurements average over sites. A weaker check of sites, mostly against images of nitride alloys, passed with 9 of 10: in eight cases in GaN, AlN and diamond (four from one experiment) r²SCAN puts the solute on the observed side of the core, as its size alone would, and in GaN it picks the dislocation that gathers more Al, but not the one that gathers more Mg. Binding energies in other hosts, and the charge levels, are unchecked. In 15 repeats, a cell with 1.8 times the atoms changed r²SCAN's binding by 0.025 eV (3%) on average, and by up to 0.08 eV (20%) for a charged dopant in GaAs. In 5, a longer line changed it by 0.016 eV (1%) on average. In 29 random cases, two searches from different seeds, one twice as wide and neither with exchanges of atoms, gave main values within 0.05 eV in 25. For a vacancy and an interstitial in SiC they differed by 0.6 and 0.7 eV (19 and 66%). In 6 cases the energy at some charge differed by over 0.1 eV, so the other charges and the levels are less sure. On 67 bindings in 14 semiconductors, r²SCAN in VASP differed by 0.024 eV (2%) on average, and at most by 0.18 eV (43%), for Cu in InP. That leaves out five in which VASP ended in another spin state, and those in which it gave no value. In 58 tests of r²SCAN, PBEsol and RPBE on small cells, these settings gave forces within 0.5% of those at 600 eV with the default cores.", "charge": {"at_the_core": -1, "in_the_perfect_crystal": -1}, "binding_energy_eV": {"r²SCAN": 0.5, "HSE06": 0.54, "dielectric-dependent r²SCAN hybrid": 0.53}, "agreement": "All find attraction. They span 0.04 eV, or 8% of their mean size.", "by_charge": {"+3": {"r²SCAN at the core": "3 Ga + 1 As at 2.34–2.46 Å, 0.0 μB, but not stable while the clean core is neutral, so the core itself may hold these carriers", "r²SCAN in the perfect crystal": "not calculated"}, "+1": {"r²SCAN at the core": "3 Ga + 1 As at 2.33–2.47 Å, 0.0 μB", "r²SCAN in the perfect crystal": "leaves holes in a band"}, "0": {"r²SCAN at the core": "3 Ga + 1 As at 2.34–2.47 Å, 1.0 μB, and metastable, as freeing carriers to a band gains 0.08 eV", "r²SCAN in the perfect crystal": "leaves holes in a band"}, "−1": {"r²SCAN at the core": "3 Ga + 1 As at 2.36–2.51 Å, 0.0 μB", "r²SCAN in the perfect crystal": "4 Ga at 2.37 Å, 0.0 μB", "binding_eV": {"r²SCAN": 0.5, "HSE06": 0.54}}, "−2": {"r²SCAN at the core": "leaves electrons in a band", "r²SCAN in the perfect crystal": "not calculated"}}, "charge_levels": {"about": "Transitions between the charges that count, in eV above the perfect crystal's valence edge, so with no shallow, hydrogen-like ones. HSE06 has only the charges that r²SCAN makes stable, or nearly so, in or near its gap, at the core or in the crystal. The core's are given only within the window in which the clean core stays neutral, as judged by the clean array's bands and by opening a bond to trap two carriers. Here it's narrowed by a deeper trap, which separate runs found by relaxing a guest's charged form without the guest.", "r²SCAN": {"crystal's_gap": 0.96, "in_the_perfect_crystal": "none found", "window": [0.14, 0.79], "at_the_core": {"+1/−1": 0.2}, "binding_eV_with_the_Fermi_level_at_the_window's_ends": [0.63, 0.5]}, "HSE06": {"crystal's_gap": 1.36, "in_the_perfect_crystal": "none found", "window": [0.17, 1.1], "at_the_core": {"+1/−1": 0.46}, "binding_eV_with_the_Fermi_level_at_the_window's_ends": [1.12, 0.54]}}, "by_place": {"about": "r²SCAN's binding at each unlike place that it relaxed, with the charge −1 there and in the perfect crystal.", "columns": ["x from the core's middle (Å)", "y", "the clean site's volume (% over the crystal's)", "nearest atoms", "binding (eV)"], "rows": [[0.6, -0.4, 5.6, "3 Ga + 1 As at 2.36–2.51 Å", 0.5], [0.6, -0.4, 5.5, "3 Ga + 1 As at 2.36–2.50 Å", 0.5], [1.6, -3.5, 2.1, "4 Ga at 2.39–2.43 Å", 0.19], [-1.8, -3.5, 3.1, "4 Ga at 2.32–2.49 Å", 0.08], [-9.9, -10.1, 0.2, "4 Ga at 2.37–2.38 Å", 0.0, "between the dislocations"], [4.1, -0.4, -3.6, "4 Ga at 2.33–2.40 Å", -0.01]]}, "structures_in_r²SCAN": {"about": "Of the main states. Atoms are given in Å from the guest, with z along the line, and at the core y normal to {111}. The crystal's nearest neighbours are 2.45 Å apart. A Löwdin charge depends on its basis, and suits only a comparison of the two places.", "clean_core": {"period_ang": 8.02, "in_8.02_ang_of_line": {"rings_of_3_4_5_or_7_atoms": {"5": 4, "7": 8}, "atoms_without_their_four_usual_neighbours": {"As bonded to 1 As and 3 Ga": 2, "Ga bonded to 3 As and 1 Ga": 2}}, "shortest_and_longest_bonds_ang": {"Ga–As": [2.39, 2.62], "As–As": [2.59, 2.59], "Ga–Ga": [2.61, 2.61]}, "least_and_greatest_bond_angle_deg": [91, 127]}, "at_the_core": {"ang_from_the_core's_middle": 0.7, "clean_site's_Voronoi_volume_percent_over_the_crystal's": 5.6, "clean_site's_neighbours": {"As": 1, "Ga": 3}, "electron's_potential_energy_at_the_clean_site_over_the_far_atoms'_eV": -0.39, "nearest_atoms": "3 Ga + 1 As at 2.36–2.51 Å", "ang_off_its_site": 0.02, "host_atoms_that_moved_over_0.3_bonds": 0, "Lowdin_charge_e": 0.06, "moment_added_to_the_cell_muB": 0.0, "charge_correction_eV": 0.05, "atoms": ["Si 0.00 0.00 0.00", "Ga -0.05 -2.35 0.27", "Ga -1.62 1.08 1.35", "Ga 2.06 0.88 0.95", "As 0.01 0.02 -2.50", "As 3.50 0.08 -0.95", "Ga 2.24 0.93 -2.82", "As -1.52 3.45 0.45", "As 1.17 -3.30 -1.60", "As -2.40 -3.06 -0.31", "As -3.87 0.21 1.09", "As 1.06 -3.08 2.41", "Ga -0.06 -2.29 -3.51", "As 2.04 3.31 1.74", "Ga 0.79 4.22 -0.08", "Ga 3.43 -2.36 -1.30"]}, "in_the_perfect_crystal": {"nearest_atoms": "4 Ga at 2.37 Å", "ang_off_its_site": 0.0, "host_atoms_that_moved_over_0.3_bonds": 0, "Lowdin_charge_e": -0.07, "moment_added_to_the_cell_muB": 0.0, "charge_correction_eV": 0.05, "atoms": ["Si 0.00 0.00 0.00", "Ga -1.12 0.79 -1.94", "Ga -1.12 0.79 1.94", "Ga 0.00 -2.37 0.00", "Ga 2.24 0.79 0.00", "As -0.01 0.01 4.00", "As 1.15 -3.28 1.99", "As -0.01 0.01 -4.00", "As 3.47 0.01 1.99", "As 2.32 3.26 0.00", "As -1.16 3.26 2.01", "As -2.30 -3.28 0.00", "As 1.15 -3.28 -1.99", "As -3.46 0.01 2.01", "As -3.46 0.01 -2.01", "As 3.47 0.01 -1.99", "As -1.16 3.26 -2.01"]}}, "run_times": ["r²SCAN relaxation of the host alone in the dipole's cell, with a search for lower electronic states, in our DFT code (576 atoms): 50 s on one H100.", "a search of a defect's sites and shapes, with the learned potential PET-MAD, 2 runs (576 atoms): 219 to 222 s each on 16 vCPUs (AMD EPYC).", "r²SCAN relaxation of the defect in the dipole's cell, with a search for lower electronic states, in our DFT code, 21 runs (576 atoms): 48 to 142 s each on one H100.", "relaxations with a learned potential, and not DFT, 8 runs (576 atoms): 4 to 10 s each on one shared H100.", "r²SCAN relaxation of the host after the guest has left, in the dipole's cell, with a search for lower electronic states, in our DFT code, 2 runs (576 atoms): 67 to 72 s each on one H100.", "HSE06 single point of the defect in the dipole's cell, with a search for lower electronic states, in our DFT code, 3 runs (576 atoms): 98 to 101 s each on one H100.", "HSE06 single point of the host alone in the dipole's cell, with a search for lower electronic states, in our DFT code (576 atoms): 85 s on one H200.", "r²SCAN relaxation of carriers that the clean core traps, in the dipole's cell, with a search for lower electronic states, in our DFT code, 3 runs (576 atoms): 52 to 392 s each on one H200.", "HSE06 single point of carriers that the clean core traps, in the dipole's cell, with a search for lower electronic states, in our DFT code, 2 runs (576 atoms): 87 to 94 s each on one H200.", "r²SCAN relaxation of carriers that the clean core traps, in the dipole's cell, with a search for lower electronic states, in our DFT code (576 atoms): 57 s on one H100.", "dielectric-dependent r²SCAN hybrid single point of the defect in the dipole's cell, with a search for lower electronic states, in our DFT code (576 atoms): 133 s on one H100.", "dielectric-dependent r²SCAN hybrid single point of the host alone in the dipole's cell, with a search for lower electronic states, in our DFT code (576 atoms): 117 s on one H200.", "r²SCAN relaxation of the host alone in the perfect supercell, with a search for lower electronic states, in our DFT code (576 atoms): 41 s on one H100.", "r²SCAN relaxation of the defect in the perfect supercell, with a search for lower electronic states, in our DFT code, 2 runs (576 atoms): 43 to 92 s each on one H200.", "r²SCAN relaxation of the defect in the perfect supercell, with a search for lower electronic states, in our DFT code (576 atoms): 58 s on one H100.", "HSE06 single point of the defect in the perfect supercell, with a search for lower electronic states, in our DFT code (576 atoms): 86 s on one H200.", "HSE06 single point of the host alone in the perfect supercell, with a search for lower electronic states, in our DFT code (576 atoms): 87 s on one H200.", "dielectric-dependent r²SCAN hybrid single point of the defect in the perfect supercell, with a search for lower electronic states, in our DFT code (576 atoms): 121 s on one H200.", "dielectric-dependent r²SCAN hybrid single point of the host alone in the perfect supercell, with a search for lower electronic states, in our DFT code (576 atoms): 114 s on one H200."]}